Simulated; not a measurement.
{"formula": "Sr3NpO6", "space_group": "R-3", "property": "band gap", "method": {"name": "HSE06, without phonons or spin–orbit coupling", "program": "dft", "known_error": "We have no test on such magnets, and in our tests on four magnetic dioxides of actinides HSE06 missed the measured gap by 0.3 eV on average."}, "notes": ["Spin–orbit coupling, which is left out, splits a partly filled f shell, and may change this gap markedly.", "Coordinates of k are in the reciprocal axes of the conventional cell.", "The remaining notes are on the crystal's structure and ground state.", "A partly filled 5f shell has several states in r²SCAN, and a calculation can end in one that is up to 0.1 eV per atom above the lowest, with another gap and another ranking of the magnetic orders.", "The ground state's moments on neptunium are the spins alone, without the orbital moments that spin–orbit coupling brings. The real moments on neptunium, and their order, may be quite different, or they may vanish.", "r²SCAN puts the filled 5f levels of neptunium too high and the empty ones too low, so the real gap may be much wider than r²SCAN's, as it was by 1.5 to 2 eV in our tests of three dioxides.", "r²SCAN can choose the wrong magnetic order, or give one to a crystal that really has none."], "caution": "The crystal's structure or ground state is in some doubt; see the notes after the results.", "structure": {"cell": {"a": 10.069, "c": 11.845}, "sites": [["Sr", "18f", 0.0381, 0.2678, 0.21], ["Np", "3a", 0, 0, 0], ["Np", "3b", 0, 0, 0.5], ["O", "18f", 0.0256, 0.1748, 0.8935], ["O", "18f", 0.0287, 0.1889, 0.408]], "relaxed_in": "r²SCAN", "starting_structure": "a calculated one from the Alexandria database"}, "values": {"band_gap_eV": 4.41, "gap_type": "direct", "valence_top_at": "zone-boundary point k = (0.5, 0, 0.5)", "conduction_bottom_at": "zone-boundary point k = (0.5, 0, 0.5)", "least_direct_gap_eV": 4.41, "band_gap_with_spin_orbit_eV": null}, "ground_state": {"method": "r²SCAN", "program": "dft", "energy_above_hull_meV_per_atom": 0, "band_gap_eV": 2.27, "band_gap_with_spin_orbit_eV": 1.91, "magnetic_order": "ferrimagnetic", "kind_of_order_is_decided_in_this_method": false}, "notes_on_the_results": {"notes": ["Both edges belong to the spin of the negative moments.", "The valence bands are as high at Γ, to within 0.01 eV.", "The conduction bands are as low at the zone-boundary point k = (0.5, 0.5, 0), to within 0.01 eV.", "HSE06 with spin–orbit coupling isn't set up here for magnets. The change that the coupling makes in r²SCAN would leave a gap of 4.04 eV, but what it does to this partly filled shell there needn't hold in HSE06.", "The remaining notes are on the crystal's structure and ground state.", "The magnetic order is undecided, since the lowest states are too close to rank with confidence. Its opposed Np moments are equal, as in an antiferromagnet, and it counts as ferrimagnetic only because no symmetry relates their sites."]}, "run_times": {"this_property": ["HSE06 single point with band energies, 2 runs (20 atoms, 3×3×3 k-mesh, bands at 3 k-points, spin-polarised): 2.3 to 3.8 min each on 16 vCPUs (AMD EPYC).", "PBEsol+U single point, 2 runs (20 atoms, 2×2×2 k-mesh, spin-polarised): 9 to 14 s each on 4 vCPUs.", "PBEsol+U search for the lowest filling of the orbitals (20 atoms, 2×2×2 k-mesh, spin-polarised, light settings): 13 s on 4 vCPUs (Intel Xeon 6975P-C).", "Together these used 1.7 vCPU-hours."]}}